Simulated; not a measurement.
{"property": "adsorption energy", "adsorbate": "NH3", "adsorbate_name": "ammonia", "adsorbate_formula": "H3N", "surface": "bare amorphous InGaZnO₄", "series": ["Adsorption of the hydrides of C, N, O and F on bare amorphous InGaZnO₄, changing the element", "Adsorption of the hydrides of group 15 on bare amorphous InGaZnO₄, changing the element", "Adsorption of NHx on bare amorphous InGaZnO₄, changing the number of H"], "definition": "The energy of the slab with one adsorbate, less those of the relaxed clean slab and the free adsorbate, so that a negative one means binding. It has no zero-point, thermal or spin–orbit term.", "method": "Plane-wave PAW DFT, with a dipole correction and Gaussian smearing of 0.01 eV, extrapolated to none. r²SCAN+rVV10 relaxed the slabs at a cutoff of 570 eV with the Γ point. rev-vdW-DF2, RPBE-D3, HSE06-D3 and ωB97M-V are self-consistent single points on those structures, at 510 eV (570 for ωB97M-V). D3 is the dftd3 library's, with zero damping for RPBE and Becke–Johnson damping for HSE06. The free adsorbate is in a box, at Γ. The DFT code's cutoffs are the middle of a smooth edge, and its single points have its search for lower electronic states. The slab's runs have no spin, and that with the adsorbate was tested for a magnetic state.", "slab": "The slab was cut from a glass that the learned potential PET-MAD-S 1.6 quenched from the melt, and that r²SCAN+rVV10 relaxed to zero stress. Its lower part is held, and carries three split water molecules. That potential placed the water, and annealed the slab, and r²SCAN+rVV10 then chose among several forms. Its cell has 51 O, 12 Zn, 12 In, 12 Ga and 6 H, and one adsorbate on one side, which is 0.86 per nm².", "search": "The learned potential PET-MAD with D3 proposed poses from 80 starts and 48 further moves. DFT took a few steps in 10 trials, and went on to relax 3. The search was for the whole molecule, and didn't look for its reactions, whose products may lie much lower. Starts were put in contact, so a barrier may lie between the gas and a structure here.", "known_errors": "Against 25 measured energies of small molecules on bare MgO, TiO₂ and ZnO, r²SCAN+rVV10 passed our check. It missed them by 0.12 eV on average (20% of their mean), always binding too strongly, and changes between like cases by 0.08 eV (23%). The other methods' errors in the energies were 9% in rev-vdW-DF2, 17% in RPBE-D3, 24% in HSE06-D3 and 19% in ωB97M-V. None of those faces was a glass, so this case counts as unchecked. In 76 adsorptions of molecules on silicon and, less often, its oxide and nitride, mostly weak ones, the mean differences from our values corrected to CCSD(T) were 8% (0.05 eV) for r²SCAN+rVV10, 10% for rev-vdW-DF2, 12% for ωB97M-V, 15% for RPBE-D3 and 17% for HSE06-D3. In 70 random cases, two searches that were at least as thorough as this one differed by over 0.05 eV in five (by up to 1.2 eV, or about 50%), and in a sixth only one of them found a minimum with the molecule whole. So a lower structure is missed in a few per cent or more. In 25 cases, 1.3 to 2 times the area moved the energy by 0.02 eV on average (1%), and 0.19 at most. In 27 cases on nine crystalline faces, a slab half as thick again moved it by 0.01 eV on average (1%) and 0.08 at most, but on rutile TiO₂(110) the thickness moved it by up to 0.3 eV (12%). ", "notes": ["This is one patch of 1.2 nm² of one glass, whose sites differ from each other and from other patches'."], "adsorption_energy_eV": {"r²SCAN+rVV10": -1.65, "rev-vdW-DF2": -1.49, "RPBE-D3": -1.49, "HSE06-D3": -1.6, "ωB97M-V": -1.6}, "agreement": "The 5 functionals agree on the sign. They span 0.16 eV, or 10% of r²SCAN+rVV10's value.", "log10_of_the_desorption_rate_per_s": {"about": "Only an estimate, which takes the binding energy for the barrier. Its prefactor of 1e15 per second is assumed, and could be off by two or three powers of ten. Each 0.1 eV of error in the energy is about another, and r²SCAN+rVV10 mostly binds too strongly, so the true rate is probably higher, and may lie outside the range. A reaction may come first.", "150 °C": {"r²SCAN+rVV10": -5, "range_over_the_functionals": [-5, -3]}, "300 °C": {"r²SCAN+rVV10": 0, "range_over_the_functionals": [0, 2]}}, "in_r²SCAN+rVV10": {"geometry": {"about": "A bond here is a distance within 0.4 Å of the sum of two covalent radii, or 0.3 Å with H.", "binding": "Its N is bonded to 1 Zn of the surface. It donates 1 hydrogen bond.", "bonds_to_the_surface": {"adsorbate N (which had bonds to 3 H) to surface Zn (which had bonds to 3 O)": {"ang": [2.04], "bond_index_ICOBI": [0.27]}}, "hydrogen_bonds_ang": [{"adsorbate N–H···O": 1.9}], "height_of_its_lowest_N_over_the_outermost_O_ang": 0.33, "its_most_changed_bonds_free_and_adsorbed_ang": {"N–H": [[1.013, 1.037], [1.013, 1.015], [1.013, 1.014]]}, "angles_free_and_adsorbed_deg": {"at its bonded N": [[106.4, 106.5, 106.5], [106.7, 107.9, 108.1]]}, "largest_move_in_the_slab_but_for_H_ang": {"Zn": 0.38}, "shortest_distance_to_its_periodic_images_ang": 9.24}, "parts_of_the_energy_eV": {"straining_the_slab": 0.33, "straining_the_adsorbate": 0.02, "joining_the_two_in_those_shapes": -2.0}, "rVV10's_term_within_the_whole_eV": -0.12, "bader_charges_e": {"net_on_the_adsorbate's_atoms": 0.13, "at_its_closest_bonds_before_and_after": {"adsorbate N (which had bonds to 3 H)": [-1.05, -1.15], "surface Zn (which had bonds to 3 O)": [1.28, 1.3]}}, "dipole_of_the_free_adsorbate_debye": 1.5, "shift_of_the_vacuum_level_on_adsorption_eV": -0.86, "vibrations": {"about": "Harmonic and unscaled. The slab is fixed but for atoms bonded to the adsorbate (unless 6.5 or more times as heavy as their partner), so some modes are partly the slab's. The zero-point change is with all of it fixed. The adsorbed list has only modes with over 12% of their kinetic energy on the adsorbate. Modes against the surface are rough, and those under 100 cm⁻¹ aren't listed.", "free_per_cm": [3594, 3594, 3467, 1668, 1667, 1039], "adsorbed_per_cm": [3567, 3499, 3114, 1678, 1644, 1284, 732, 620, 394, 273, 169, 128], "change_of_zero_point_energy_on_adsorption_eV": 0.12}, "other_relaxed_structures": [{"binding": "Its N is bonded to 1 Ga of the surface. It donates 1 hydrogen bond.", "closest_bonds": ["adsorbate N (which had bonds to 3 H) to surface Ga (which had bonds to 4 O), 2.11 Å"], "energy_from_the_same_zero_eV": -1.44}], "structure": {"about": "In Å, from the slab's nearest atom, with z along the outward normal.", "cell_ang": [[10.829, 0.0, 0.0], [0.318, 10.751, 0.0], [0.0, 0.0, 28.0]], "adsorbate": ["N 1.76 2.18 0.70", "H 1.16 1.34 0.69", "H 1.33 2.87 1.30", "H 2.64 1.93 1.13"], "nearest_atoms_of_the_slab": ["O 0.00 0.00 0.00", "Zn 1.84 2.88 -1.22", "Ga -0.47 0.92 -1.53", "Ga 1.07 -1.17 -0.92", "O -0.02 2.66 -1.83", "O 3.14 1.60 -2.15", "O 2.92 -1.13 -0.51", "Zn 4.11 0.05 -1.26", "O 2.15 4.71 -1.62", "O 0.80 -0.21 -2.47"]}}, "orbital_levels_from_the_vacuum_eV": {"about": "A thin slab's edges differ from a thick crystal's, and may be those of either face. An empty level within 1.2 eV of the vacuum is left out.", "r²SCAN+rVV10": {"clean_slab_over_the_whole_zone": {"highest_filled": -7.22, "lowest_empty": -5.28}, "free_adsorbate": {"highest_filled": -6.49}, "with_the_adsorbate_on_the_mesh": {"highest_filled": -6.48, "lowest_empty": -4.41, "shares_of_those_on_the_adsorbate": [0.0, 0.01]}}, "HSE06": {"clean_slab_over_the_whole_zone": {"highest_filled": -8.01, "lowest_empty": -4.99}, "free_adsorbate": {"highest_filled": -7.36}, "with_the_adsorbate_on_the_mesh": {"highest_filled": -7.29, "lowest_empty": -4.12, "shares_of_those_on_the_adsorbate": [0.0, 0.01]}}}, "runs_below": "They are those on the slab with its adsorbate, and any that ran out of memory. The references' had like inputs, and are left out with their warnings. The first steps were stopped after six on purpose, which the DFT code can call a failure.", "run_times": ["search for poses with the learned potential PET-MAD-S 1.6.0 and D3 (97 atoms): 1,078 s on 16 vCPUs (AMD EPYC).", "r²SCAN+rVV10 first steps from several poses in the DFT code, 3 runs (97 atoms): 188 to 338 s each on 8 vCPUs (AMD EPYC).", "r²SCAN+rVV10 relaxation (97 atoms): 151 s on 8 vCPUs (AMD EPYC).", "r²SCAN+rVV10 forces at displaced structures, for vibrations, in the DFT code (97 atoms): 667 s on 8 vCPUs (AMD EPYC).", "r²SCAN+rVV10 single point, 2 runs (97 atoms): 121 to 185 s each on 8 vCPUs (AMD EPYC).", "rev-vdW-DF2 and RPBE single points (97 atoms): 44 s on 8 vCPUs (AMD EPYC).", "HSE06 single point (97 atoms): 13 s on one H200.", "ωB97M-V single point (97 atoms): 16 s on one H200."]}